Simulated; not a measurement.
{"formula": "Ba3Al2N4", "space_group": "C2/c", "property": "electric field gradients and quadrupole couplings", "method": {"name": "r²SCAN", "program": "dft", "known_error": "In our tests on 74 crystals, 83 quadrupole couplings of various elements lay typically 10% from the measured ones, and within 25% four times in five, though small ones can be far off."}, "notes": ["The gradients are for atoms at rest. Vzz is the tensor's principal value of largest size. A coupling is the size of eQVzz/h, for the isotope's tabulated quadrupole moment Q (Stone, IAEA, INDC(NDS)-0833, 2021). A site's number counts its element's sites in the structure's order.", "The remaining notes are on the crystal's structure and ground state.", "The gap in r²SCAN is typically 20 to 30% too narrow, by our tests."], "caution": "Some of these results are doubtful; see the notes after them.", "structure": {"cell": {"a": 11.891, "b": 8.98, "c": 5.905, "beta": 93.45}, "sites": [["Ba", "4e", 0, 0.1007, 0.25], ["Ba", "8f", 0.1244, 0.3622, 0.5726], ["Al", "8f", 0.2138, 0.1181, 0.9362], ["N", "8f", 0.1352, 0.2977, 0.0196], ["N", "8f", 0.1871, 0.0514, 0.629]], "relaxed_in": "r²SCAN", "starting_structure": "a guess, made by putting other elements into a known structure and scaling its cell"}, "values": {"sites": {"Ba1": {"Vzz_1e21_V_per_m2": -32.4, "asymmetry": 0.4, "isotope": "137Ba", "quadrupole_coupling_size_MHz": 185, "highest_NQR_line_MHz": 94.9}, "Ba2": {"Vzz_1e21_V_per_m2": -14.4, "asymmetry": 0.4, "isotope": "137Ba", "quadrupole_coupling_size_MHz": 82.2, "highest_NQR_line_MHz": 42.2}, "Al": {"Vzz_1e21_V_per_m2": 1.15, "asymmetry": 0.91, "Vzz_axis": "at 80° to its shortest bond (to N)", "isotope": "27Al", "quadrupole_coupling_size_MHz": 4.06, "highest_NQR_line_MHz": 1.09}, "N1": {"Vzz_1e21_V_per_m2": -1.39, "asymmetry": 0.96, "isotope": "14N", "quadrupole_coupling_size_MHz": 0.685, "highest_NQR_line_MHz": 0.678}, "N2": {"Vzz_1e21_V_per_m2": -2.21, "asymmetry": 0.31, "isotope": "14N", "quadrupole_coupling_size_MHz": 1.09, "highest_NQR_line_MHz": 0.903}}}, "ground_state": {"method": "r²SCAN", "program": "dft", "energy_above_hull_meV_per_atom": 91, "magnetic_order": "none"}, "notes_on_the_results": {"notes": ["By Löwdin's projections, Al's p orbital along the axis of Vzz holds 0.51 electrons, and the two across it 0.50 each on average. These counts move charge from anions to cations, so they compare only between sites with like neighbours, and to about 0.03 electron. In our tests an imbalance of under 0.2 electron followed the gradient poorly.", "Where the asymmetry is near 1, Vzz's sign and axis say little.", "The remaining notes are on the crystal's structure and ground state.", "The crystal's relaxation moved far from the starting structure.", "The crystal lies 91 meV per atom above another structure of this formula, one from the Materials Project in space group Pnna."]}, "run_times": {"this_property": ["r²SCAN single point with electric field gradients (18 atoms, 147 k-points): 8 s on 16 vCPUs (AMD EPYC).", "r²SCAN single point (18 atoms, 147 k-points): 10 s on 16 vCPUs (AMD EPYC).", "Together these used 4.8 vCPU-minutes."]}}